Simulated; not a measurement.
{"material": "amorphous Al₀.₈Y₀.₂O₁.₅ on GaN", "family": "amorphous insulators on GaN and silicon carbide", "design": {"channel": "GaN", "host": "Al", "guest": "Y", "share": 0.2, "nitrogen": 0}, "what": "one periodic stack of amorphous Al₀.₈Y₀.₂O₁.₅ and GaN(0001), with two interfaces", "formula": "Al40Ga120Y10H18N120O84", "method": "Quenched from the melt with the learned potential PET-MAD, and partly relaxed in r²SCAN with the channel's inner planes held. The barriers use this stack's line-up, HSE06 edges for the channel, and dielectric-dependent PBE0 edges for the vibrating glass. The channel is two mirrored halves, whose backs are capped with hydrogen and face each other across a gap.", "check_against_measurements": {"summary": "Barriers for holes were compared with 18 photoemission values from three groups, mostly of simple oxides on GaN. A change of insulator within one group's values was 0.63 eV off, against 1.03 eV for predicting no change, but among the metal oxides alone it was hardly better than predicting no change. Barriers for electrons failed the same check (1.6 eV off, no better than no change), and oxynitrides, the interface's own dipole and the other properties are unchecked.", "properties": {"barrier for holes": {"bar": "missed, with an error in a change of 0.63 eV, where 0.5 was allowed and predicting no change gives 1.03", "least_change_taken_as_resolved": "0.65 eV"}}, "failed": {"barrier for electrons": "an error in a change of 1.63 eV, against a bar of 0.50 and 1.60 for predicting no change"}}, "known_limit": "Against 12 measured cases on GaN and SiC, ten of this method's conduction edges were within about 0.8 eV, as often high as low. MgO's was about 3 eV too low, and that of an oxide of Al and Ti 1.5 eV too high. So a change in the barrier for electrons between insulators was no better than predicting none.", "caveats": ["By our own rule, a cell is partly crystallised if its cations' strongest Bragg peak is over half a perfect crystal's. Glassy ones have 0.15 to 0.4 of it, and some lie between.", "The hybrid's gaps of these glasses can miss those of real films by about 2 eV either way. Silica's is 9.9 eV against a measured 8.9 (Afanas'ev and Stesmans, 2000), and MgO's barriers on GaN are 2.3 eV for holes and 0.1 for electrons, against a measured 1.2 and 2.8 (Supardan and colleagues, 2019)."], "against_photoemission": "This very pair wasn't compared. In the check's Al₂O₃ on GaN, the insulator's conduction edge over the channel's valence edge is 0.13 eV above the median of 3 series of measurements (whose values span 0.8 eV), and the barrier for holes is within 0.1 eV of the median of 2 series of measurements (whose values span 0.8 eV). This design may miss by another amount.", "quench_ps": 14.1, "partly_crystallised": false, "strongest_bragg_peak_of_the_cations": 0.253, "barriers_ev": {"electrons": 1.869, "holes": 1.871}, "r2scan_gap_at_one_k_point_ev": 2.322, "largest_force_left_ev_angstrom": 0.072, "structure_from_learned_potential": {"lattice_angstrom": [[9.567, 5.524, 0.0], [-9.567, 5.524, 0.0], [0.0, 0.0, 46.403]], "sites_fractional": [["Ga", 0.0067, 0.5015, 0.6068], ["Ga", 0.1721, 0.8408, 0.6033], ["Ga", 0.999, 0.0002, 0.6038], ["Ga", 0.1733, 0.3394, 0.6062], ["Ga", 0.3342, 0.6723, 0.6039], ["Ga", 0.3377, 0.1763, 0.6045], ["Ga", 0.5058, 0.5048, 0.6013], ["Ga", 0.6648, 0.8377, 0.6042], ["Ga", 0.5004, 0.0057, 0.6061], ["Ga", 0.673, 0.3409, 0.6074], ["Ga", 0.8388, 0.6712, 0.6013], ["Ga", 0.8349, 0.1667, 0.6063], ["N", 0.1666, 0.6697, 0.591], ["N", 0.338, 0.009, 0.5908], ["N", 0.167, 0.1704, 0.5916], ["N", 0.3364, 0.5043, 0.5906], ["N", 0.4982, 0.8391, 0.5902], ["N", 0.5078, 0.3374, 0.5902], ["N", 0.6712, 0.6738, 0.5899], ["N", 0.8332, 0.0021, 0.5908], ["N", 0.6708, 0.1732, 0.5926], ["N", 0.8402, 0.5022, 0.5914], ["N", 0.0037, 0.8376, 0.5893], ["N", 0.0033, 0.3328, 0.5922], ["Ga", 0.166, 0.6665, 0.5489], ["Ga", 0.3347, 0.0014, 0.5488], ["Ga", 0.1668, 0.1675, 0.5491], ["Ga", 0.3329, 0.5002, 0.5485], ["Ga", 0.4995, 0.8344, 0.5486], ["Ga", 0.5016, 0.333, 0.5485], ["Ga", 0.6673, 0.6683, 0.548], ["Ga", 0.8332, 0.0006, 0.5488], ["Ga", 0.6673, 0.1678, 0.5498], ["Ga", 0.8342, 0.4989, 0.5491], ["Ga", 0.0008, 0.8343, 0.5479], ["Ga", 0.0003, 0.3328, 0.5496], ["N", 0.0, 0.5, 0.5349], ["N", 0.1667, 0.8333, 0.5349], ["N", 0.0, 0.0, 0.5349], ["N", 0.1667, 0.3333, 0.5349], ["N", 0.3333, 0.6667, 0.5349], ["N", 0.3333, 0.1667, 0.5349], ["N", 0.5, 0.5, 0.5349], ["N", 0.6667, 0.8333, 0.5349], ["N", 0.5, 0.0, 0.5349], ["N", 0.6667, 0.3333, 0.5349], ["N", 0.8333, 0.6667, 0.5349], ["N", 0.8333, 0.1667, 0.5349], ["Ga", 0.0, 0.5, 0.4927], ["Ga", 0.1667, 0.8333, 0.4927], ["Ga", 0.0, 0.0, 0.4927], ["Ga", 0.1667, 0.3333, 0.4927], ["Ga", 0.3333, 0.6667, 0.4927], ["Ga", 0.3333, 0.1667, 0.4927], ["Ga", 0.5, 0.5, 0.4927], ["Ga", 0.6667, 0.8333, 0.4927], ["Ga", 0.5, 0.0, 0.4927], ["Ga", 0.6667, 0.3333, 0.4927], ["Ga", 0.8333, 0.6667, 0.4927], ["Ga", 0.8333, 0.1667, 0.4927], ["N", 0.1667, 0.6667, 0.4789], ["N", 0.3333, 1.0, 0.4789], ["N", 0.1667, 0.1667, 0.4789], ["N", 0.3333, 0.5, 0.4789], ["N", 0.5, 0.8333, 0.4789], ["N", 0.5, 0.3333, 0.4789], ["N", 0.6667, 0.6667, 0.4789], ["N", 0.8333, 1.0, 0.4789], ["N", 0.6667, 0.1667, 0.4789], ["N", 0.8333, 0.5, 0.4789], ["N", 0.0, 0.8333, 0.4789], ["N", 1.0, 0.3333, 0.4789], ["Ga", 0.1667, 0.6667, 0.4367], ["Ga", 0.3333, 1.0, 0.4367], ["Ga", 0.1667, 0.1667, 0.4367], ["Ga", 0.3333, 0.5, 0.4367], ["Ga", 0.5, 0.8333, 0.4367], ["Ga", 0.5, 0.3333, 0.4367], ["Ga", 0.6667, 0.6667, 0.4367], ["Ga", 0.8333, 1.0, 0.4367], ["Ga", 0.6667, 0.1667, 0.4367], ["Ga", 0.8333, 0.5, 0.4367], ["Ga", 0.0, 0.8333, 0.4367], ["Ga", 1.0, 0.3333, 0.4367], ["N", 0.0, 0.5, 0.4229], ["N", 0.1667, 0.8333, 0.4229], ["N", 0.0, 0.0, 0.4229], ["N", 0.1667, 0.3333, 0.4229], ["N", 0.3333, 0.6667, 0.4229], ["N", 0.3333, 0.1667, 0.4229], ["N", 0.5, 0.5, 0.4229], ["N", 0.6667, 0.8333, 0.4229], ["N", 0.5, 0.0, 0.4229], ["N", 0.6667, 0.3333, 0.4229], ["N", 0.8333, 0.6667, 0.4229], ["N", 0.8333, 0.1667, 0.4229], ["Ga", 0.0, 0.5, 0.3808], ["Ga", 0.1667, 0.8333, 0.3808], ["Ga", 0.0, 0.0, 0.3808], ["Ga", 0.1667, 0.3333, 0.3808], ["Ga", 0.3333, 0.6667, 0.3808], ["Ga", 0.3333, 0.1667, 0.3808], ["Ga", 0.5, 0.5, 0.3808], ["Ga", 0.6667, 0.8333, 0.3808], ["Ga", 0.5, 0.0, 0.3808], ["Ga", 0.6667, 0.3333, 0.3808], ["Ga", 0.8333, 0.6667, 0.3808], ["Ga", 0.8333, 0.1667, 0.3808], ["N", 0.1667, 0.6667, 0.367], ["N", 0.3333, 1.0, 0.367], ["N", 0.1667, 0.1667, 0.367], ["N", 0.3333, 0.5, 0.367], ["N", 0.5, 0.8333, 0.367], ["N", 0.5, 0.3333, 0.367], ["N", 0.6667, 0.6667, 0.367], ["N", 0.8333, 1.0, 0.367], ["N", 0.6667, 0.1667, 0.367], ["N", 0.8333, 0.5, 0.367], ["N", 0.0, 0.8333, 0.367], ["N", 1.0, 0.3333, 0.367], ["H", 0.3333, 1.0, 0.345], ["H", 0.1667, 0.1667, 0.345], ["H", 0.3333, 0.5, 0.345], ["H", 0.5, 0.8333, 0.345], ["H", 0.6667, 0.6667, 0.345], ["H", 0.6667, 0.1667, 0.345], ["H", 0.8333, 0.5, 0.345], ["H", 0.0, 0.8333, 0.345], ["H", 1.0, 0.3333, 0.345], ["Ga", 0.0003, 0.5014, 0.9983], ["Ga", 0.169, 0.8338, 0.9983], ["Ga", 0.9991, 0.9936, 0.9997], ["Ga", 0.1631, 0.3301, 0.0003], ["Ga", 0.3329, 0.6605, 0.0022], ["Ga", 0.3385, 0.1681, 0.9991], ["Ga", 0.5035, 0.4976, 0.0023], ["Ga", 0.6667, 0.8307, 0.0005], ["Ga", 0.4985, 0.992, 0.9994], ["Ga", 0.6703, 0.3333, 0.0], ["Ga", 0.8315, 0.6625, 0.0034], ["Ga", 0.8431, 0.1685, 0.9986], ["N", 0.1673, 0.6658, 0.0128], ["N", 0.3356, 0.9987, 0.013], ["N", 0.1664, 0.1635, 0.0127], ["N", 0.3321, 0.4942, 0.0149], ["N", 0.4996, 0.8288, 0.0144], ["N", 0.5044, 0.3307, 0.0145], ["N", 0.666, 0.6667, 0.0154], ["N", 0.8344, 0.9987, 0.0132], ["N", 0.6687, 0.1623, 0.0116], ["N", 0.8354, 0.4963, 0.0147], ["N", 0.0022, 0.8298, 0.0143], ["N", 0.001, 0.337, 0.0137], ["Ga", 0.166, 0.6666, 0.0555], ["Ga", 0.3336, 0.9997, 0.0553], ["Ga", 0.1669, 0.1663, 0.0553], ["Ga", 0.3329, 0.4989, 0.0565], ["Ga", 0.5003, 0.8331, 0.0563], ["Ga", 0.5006, 0.3325, 0.0562], ["Ga", 0.6663, 0.667, 0.0569], ["Ga", 0.8337, 0.0001, 0.0556], ["Ga", 0.6671, 0.166, 0.0549], ["Ga", 0.8338, 0.4989, 0.0563], ["Ga", 0.0011, 0.8335, 0.0561], ["Ga", 0.0001, 0.3343, 0.0557], ["N", 0.0, 0.5, 0.0698], ["N", 0.1667, 0.8333, 0.0698], ["N", 0.0, 0.0, 0.0698], ["N", 0.1667, 0.3333, 0.0698], ["N", 0.3333, 0.6667, 0.0698], ["N", 0.3333, 0.1667, 0.0698], ["N", 0.5, 0.5, 0.0698], ["N", 0.6667, 0.8333, 0.0698], ["N", 0.5, 0.0, 0.0698], ["N", 0.6667, 0.3333, 0.0698], ["N", 0.8333, 0.6667, 0.0698], ["N", 0.8333, 0.1667, 0.0698], ["Ga", 0.0, 0.5, 0.1119], ["Ga", 0.1667, 0.8333, 0.1119], ["Ga", 0.0, 0.0, 0.1119], ["Ga", 0.1667, 0.3333, 0.1119], ["Ga", 0.3333, 0.6667, 0.1119], ["Ga", 0.3333, 0.1667, 0.1119], ["Ga", 0.5, 0.5, 0.1119], ["Ga", 0.6667, 0.8333, 0.1119], ["Ga", 0.5, 0.0, 0.1119], ["Ga", 0.6667, 0.3333, 0.1119], ["Ga", 0.8333, 0.6667, 0.1119], ["Ga", 0.8333, 0.1667, 0.1119], ["N", 0.1667, 0.6667, 0.1257], ["N", 0.3333, 1.0, 0.1257], ["N", 0.1667, 0.1667, 0.1257], ["N", 0.3333, 0.5, 0.1257], ["N", 0.5, 0.8333, 0.1257], ["N", 0.5, 0.3333, 0.1257], ["N", 0.6667, 0.6667, 0.1257], ["N", 0.8333, 1.0, 0.1257], ["N", 0.6667, 0.1667, 0.1257], ["N", 0.8333, 0.5, 0.1257], ["N", 0.0, 0.8333, 0.1257], ["N", 1.0, 0.3333, 0.1257], ["Ga", 0.1667, 0.6667, 0.1679], ["Ga", 0.3333, 1.0, 0.1679], ["Ga", 0.1667, 0.1667, 0.1679], ["Ga", 0.3333, 0.5, 0.1679], ["Ga", 0.5, 0.8333, 0.1679], ["Ga", 0.5, 0.3333, 0.1679], ["Ga", 0.6667, 0.6667, 0.1679], ["Ga", 0.8333, 1.0, 0.1679], ["Ga", 0.6667, 0.1667, 0.1679], ["Ga", 0.8333, 0.5, 0.1679], ["Ga", 0.0, 0.8333, 0.1679], ["Ga", 1.0, 0.3333, 0.1679], ["N", 0.0, 0.5, 0.1817], ["N", 0.1667, 0.8333, 0.1817], ["N", 0.0, 0.0, 0.1817], ["N", 0.1667, 0.3333, 0.1817], ["N", 0.3333, 0.6667, 0.1817], ["N", 0.3333, 0.1667, 0.1817], ["N", 0.5, 0.5, 0.1817], ["N", 0.6667, 0.8333, 0.1817], ["N", 0.5, 0.0, 0.1817], ["N", 0.6667, 0.3333, 0.1817], ["N", 0.8333, 0.6667, 0.1817], ["N", 0.8333, 0.1667, 0.1817], ["Ga", 0.0, 0.5, 0.2239], ["Ga", 0.1667, 0.8333, 0.2239], ["Ga", 0.0, 0.0, 0.2239], ["Ga", 0.1667, 0.3333, 0.2239], ["Ga", 0.3333, 0.6667, 0.2239], ["Ga", 0.3333, 0.1667, 0.2239], ["Ga", 0.5, 0.5, 0.2239], ["Ga", 0.6667, 0.8333, 0.2239], ["Ga", 0.5, 0.0, 0.2239], ["Ga", 0.6667, 0.3333, 0.2239], ["Ga", 0.8333, 0.6667, 0.2239], ["Ga", 0.8333, 0.1667, 0.2239], ["N", 0.1667, 0.6667, 0.2377], ["N", 0.3333, 1.0, 0.2377], ["N", 0.1667, 0.1667, 0.2377], ["N", 0.3333, 0.5, 0.2377], ["N", 0.5, 0.8333, 0.2377], ["N", 0.5, 0.3333, 0.2377], ["N", 0.6667, 0.6667, 0.2377], ["N", 0.8333, 1.0, 0.2377], ["N", 0.6667, 0.1667, 0.2377], ["N", 0.8333, 0.5, 0.2377], ["N", 0.0, 0.8333, 0.2377], ["N", 1.0, 0.3333, 0.2377], ["H", 0.3333, 1.0, 0.2597], ["H", 0.1667, 0.1667, 0.2597], ["H", 0.3333, 0.5, 0.2597], ["H", 0.5, 0.8333, 0.2597], ["H", 0.6667, 0.6667, 0.2597], ["H", 0.6667, 0.1667, 0.2597], ["H", 0.8333, 0.5, 0.2597], ["H", 0.0, 0.8333, 0.2597], ["H", 1.0, 0.3333, 0.2597], ["O", 0.6685, 0.5987, 0.6903], ["Al", 0.7721, 0.1595, 0.8765], ["Al", 0.0902, 0.9428, 0.8043], ["O", 0.8332, 0.7368, 0.7398], ["O", 0.7884, 0.6284, 0.9652], ["O", 0.4853, 0.0522, 0.7701], ["O", 0.8729, 0.5301, 0.7061], ["O", 0.9497, 0.6839, 0.92], ["O", 0.0288, 0.4768, 0.6458], ["O", 0.9845, 0.9578, 0.9607], ["O", 0.6493, 0.2871, 0.7398], ["O", 0.3219, 0.2081, 0.9012], ["O", 0.4616, 0.7456, 0.9104], ["O", 0.8148, 0.8118, 0.8893], ["O", 0.9906, 0.2713, 0.8181], ["O", 0.817, 0.4868, 0.8375], ["Al", 0.4823, 0.287, 0.7261], ["O", 0.3893, 0.902, 0.8681], ["O", 0.7112, 0.4811, 0.912], ["Al", 0.0567, 0.6689, 0.7073], ["Y", 0.6734, 0.1535, 0.9377], ["O", 0.2746, 0.0403, 0.8051], ["O", 0.5177, 0.7985, 0.7864], ["Al", 0.0242, 0.6029, 0.7654], ["O", 0.351, 0.6483, 0.9616], ["Al", 0.2094, 0.797, 0.8789], ["Al", 0.646, 0.02, 0.6632], ["O", 0.3989, 0.56, 0.6816], ["O", 0.1748, 0.8375, 0.9585], ["O", 0.0435, 0.4704, 0.7492], ["O", 0.9812, 0.972, 0.6434], ["Al", 0.5974, 0.1186, 0.7242], ["O", 0.5739, 0.7127, 0.7322], ["Al", 0.8039, 0.1988, 0.8161], ["O", 0.2186, 0.9482, 0.8936], ["O", 0.9872, 0.7556, 0.807], ["Al", 0.2189, 0.2969, 0.8977], ["Al", 0.8635, 0.7405, 0.7772], ["O", 0.4321, 0.527, 0.7887], ["O", 0.8453, 0.6787, 0.642], ["Al", 0.481, 0.7279, 0.6641], ["O", 0.3475, 0.2152, 0.6436], ["O", 0.5119, 0.9599, 0.9596], ["O", 0.0372, 0.8033, 0.6907], ["Al", 0.6593, 0.8478, 0.8109], ["O", 0.8734, 0.1903, 0.9593], ["Al", 0.4891, 0.8192, 0.8743], ["O", 0.5015, 0.0214, 0.6459], ["Al", 0.769, 0.9208, 0.8725], ["O", 0.5266, 0.5023, 0.6409], ["Y", 0.0039, 0.1327, 0.6757], ["O", 0.0588, 0.6953, 0.8584], ["Al", 0.0484, 0.1849, 0.8414], ["O", 0.3496, 0.171, 0.9599], ["O", 0.6294, 0.8446, 0.6425], ["O", 0.5894, 0.4738, 0.8526], ["O", 0.3241, 0.6651, 0.6437], ["Al", 0.6884, 0.5387, 0.6571], ["O", 0.3674, 0.4627, 0.9133], ["Al", 0.3928, 0.0873, 0.8832], ["O", 0.8554, 0.9703, 0.7069], ["O", 0.1661, 0.6095, 0.6954], ["Al", 0.8223, 0.5185, 0.9429], ["O", 0.0925, 0.7454, 0.7426], ["Al", 0.2861, 0.5804, 0.8987], ["Al", 0.4949, 0.8017, 0.9462], ["O", 0.36, 0.6316, 0.8634], ["O", 0.9869, 0.5317, 0.9577], ["O", 0.0869, 0.0499, 0.8332], ["Al", 0.1499, 0.4163, 0.7303], ["Y", 0.8198, 0.6141, 0.8763], ["O", 0.6894, 0.3436, 0.9593], ["Al", 0.6269, 0.3419, 0.8381], ["O", 0.212, 0.2919, 0.859], ["O", 0.7165, 0.2189, 0.8465], ["O", 0.585, 0.4762, 0.738], ["O", 0.8298, 0.2993, 0.785], ["Al", 0.1891, 0.5154, 0.6665], ["O", 0.821, 0.1452, 0.6468], ["Al", 0.0079, 0.2731, 0.9303], ["Y", 0.857, 0.3592, 0.6773], ["Al", 0.7531, 0.58, 0.7211], ["O", 0.5373, 0.1649, 0.9064], ["O", 0.1284, 0.317, 0.7663], ["O", 0.4337, 0.1881, 0.8503], ["Y", 0.023, 0.9311, 0.7271], ["O", 0.6608, 0.9811, 0.8889], ["Y", 0.8181, 0.7966, 0.9374], ["Al", 0.3336, 0.4837, 0.9502], ["O", 0.1649, 0.87, 0.6419], ["Al", 0.2794, 0.1642, 0.8325], ["O", 0.1998, 0.6831, 0.9079], ["O", 0.3057, 0.2964, 0.8089], ["Al", 0.0971, 0.6888, 0.9365], ["O", 0.0711, 0.1607, 0.9167], ["O", 0.8411, 0.5514, 0.7717], ["O", 0.0654, 0.3419, 0.6966], ["Al", 0.7224, 0.3675, 0.7731], ["O", 0.8827, 0.0937, 0.8595], ["O", 0.4431, 0.1137, 0.7113], ["Al", 0.4862, 0.5316, 0.7123], ["O", 0.1536, 0.0857, 0.6942], ["O", 0.7127, 0.0251, 0.8033], ["O", 0.207, 0.3622, 0.6475], ["Al", 0.4217, 0.1548, 0.7835], ["Al", 0.5488, 0.6693, 0.7688], ["O", 0.6493, 0.0, 0.7404], ["O", 0.7067, 0.3904, 0.6476], ["Al", 0.9986, 0.8283, 0.6554], ["Al", 0.0244, 0.3772, 0.7844], ["O", 0.3285, 0.4607, 0.7356], ["Y", 0.315, 0.0479, 0.6723], ["O", 0.0644, 0.5526, 0.8], ["O", 0.6516, 0.815, 0.9598], ["O", 0.6992, 0.1504, 0.6924], ["Al", 0.5784, 0.971, 0.7749], ["O", 0.7117, 0.7414, 0.792], ["O", 0.5848, 0.2992, 0.8], ["O", 0.4292, 0.3498, 0.6953], ["O", 0.475, 0.4737, 0.9635], ["O", 0.8532, 0.2489, 0.9074], ["Al", 0.6761, 0.8853, 0.717], ["Al", 0.9861, 0.6107, 0.8257], ["Y", 0.4148, 0.4908, 0.8365], ["Y", 0.1746, 0.0355, 0.9327], ["O", 0.5589, 0.8716, 0.6891], ["O", 0.6291, 0.8167, 0.8477], ["O", 0.1331, 0.4104, 0.9047], ["O", 0.1627, 0.3575, 0.9606], ["Al", 0.3114, 0.3611, 0.7711], ["Al", 0.3726, 0.3772, 0.6612], ["O", 0.9936, 0.9342, 0.7744], ["Y", 0.5001, 0.3405, 0.9284], ["O", 0.368, 0.2376, 0.7574]]}, "structure_after_r2scan": {"lattice_angstrom": [[9.567, 5.524, 0.0], [-9.567, 5.524, 0.0], [0.0, 0.0, 46.403]], "sites_fractional": [["Ga", 0.0051, 0.5015, 0.6062], ["Ga", 0.1714, 0.8413, 0.6036], ["Ga", 0.9983, 0.0008, 0.604], ["Ga", 0.1715, 0.3397, 0.6064], ["Ga", 0.3344, 0.6735, 0.6035], ["Ga", 0.3364, 0.1766, 0.6045], ["Ga", 0.5045, 0.5044, 0.6013], ["Ga", 0.6642, 0.8373, 0.6041], ["Ga", 0.4997, 0.0064, 0.6059], ["Ga", 0.6724, 0.3413, 0.6074], ["Ga", 0.8378, 0.6715, 0.6014], ["Ga", 0.8336, 0.1665, 0.6063], ["N", 0.1662, 0.6706, 0.591], ["N", 0.3369, 0.0094, 0.5908], ["N", 0.1659, 0.1712, 0.5915], ["N", 0.3354, 0.5045, 0.5906], ["N", 0.4984, 0.8399, 0.59], ["N", 0.5069, 0.3373, 0.5902], ["N", 0.6703, 0.6734, 0.5899], ["N", 0.8325, 0.0021, 0.5908], ["N", 0.6704, 0.1739, 0.5925], ["N", 0.8391, 0.5028, 0.5912], ["N", 0.003, 0.8381, 0.5894], ["N", 0.0021, 0.3326, 0.592], ["Ga", 0.1659, 0.6668, 0.5489], ["Ga", 0.3346, 0.0015, 0.5489], ["Ga", 0.1665, 0.1676, 0.5492], ["Ga", 0.3327, 0.5001, 0.5486], ["Ga", 0.4996, 0.8346, 0.5486], ["Ga", 0.5016, 0.333, 0.5486], ["Ga", 0.6672, 0.6683, 0.5481], ["Ga", 0.8332, 0.0006, 0.5489], ["Ga", 0.6673, 0.168, 0.5499], ["Ga", 0.834, 0.4991, 0.5491], ["Ga", 0.0008, 0.8344, 0.548], ["Ga", 0.0002, 0.3327, 0.5496], ["N", 0.0, 0.5, 0.5349], ["N", 0.1667, 0.8333, 0.5349], ["N", 0.0, 0.0, 0.5349], ["N", 0.1667, 0.3333, 0.5349], ["N", 0.3333, 0.6667, 0.5349], ["N", 0.3333, 0.1667, 0.5349], ["N", 0.5, 0.5, 0.5349], ["N", 0.6667, 0.8333, 0.5349], ["N", 0.5, 0.0, 0.5349], ["N", 0.6667, 0.3333, 0.5349], ["N", 0.8333, 0.6667, 0.5349], ["N", 0.8333, 0.1667, 0.5349], ["Ga", 0.0, 0.5, 0.4927], ["Ga", 0.1667, 0.8333, 0.4927], ["Ga", 0.0, 0.0, 0.4927], ["Ga", 0.1667, 0.3333, 0.4927], ["Ga", 0.3333, 0.6667, 0.4927], ["Ga", 0.3333, 0.1667, 0.4927], ["Ga", 0.5, 0.5, 0.4927], ["Ga", 0.6667, 0.8333, 0.4927], ["Ga", 0.5, 0.0, 0.4927], ["Ga", 0.6667, 0.3333, 0.4927], ["Ga", 0.8333, 0.6667, 0.4927], ["Ga", 0.8333, 0.1667, 0.4927], ["N", 0.1667, 0.6667, 0.4789], ["N", 0.3333, 1.0, 0.4789], ["N", 0.1667, 0.1667, 0.4789], ["N", 0.3333, 0.5, 0.4789], ["N", 0.5, 0.8333, 0.4789], ["N", 0.5, 0.3333, 0.4789], ["N", 0.6667, 0.6667, 0.4789], ["N", 0.8333, 1.0, 0.4789], ["N", 0.6667, 0.1667, 0.4789], ["N", 0.8333, 0.5, 0.4789], ["N", 0.0, 0.8333, 0.4789], ["N", 1.0, 0.3333, 0.4789], ["Ga", 0.1667, 0.6667, 0.4367], ["Ga", 0.3333, 1.0, 0.4367], ["Ga", 0.1667, 0.1667, 0.4367], ["Ga", 0.3333, 0.5, 0.4367], ["Ga", 0.5, 0.8333, 0.4367], ["Ga", 0.5, 0.3333, 0.4367], ["Ga", 0.6667, 0.6667, 0.4367], ["Ga", 0.8333, 1.0, 0.4367], ["Ga", 0.6667, 0.1667, 0.4367], ["Ga", 0.8333, 0.5, 0.4367], ["Ga", 0.0, 0.8333, 0.4367], ["Ga", 1.0, 0.3333, 0.4367], ["N", 0.0, 0.5, 0.4229], ["N", 0.1667, 0.8333, 0.4229], ["N", 0.0, 0.0, 0.4229], ["N", 0.1667, 0.3333, 0.4229], ["N", 0.3333, 0.6667, 0.4229], ["N", 0.3333, 0.1667, 0.4229], ["N", 0.5, 0.5, 0.4229], ["N", 0.6667, 0.8333, 0.4229], ["N", 0.5, 0.0, 0.4229], ["N", 0.6667, 0.3333, 0.4229], ["N", 0.8333, 0.6667, 0.4229], ["N", 0.8333, 0.1667, 0.4229], ["Ga", 0.0, 0.5, 0.3808], ["Ga", 0.1667, 0.8333, 0.3808], ["Ga", 0.0, 0.0, 0.3808], ["Ga", 0.1667, 0.3333, 0.3808], ["Ga", 0.3333, 0.6667, 0.3808], ["Ga", 0.3333, 0.1667, 0.3808], ["Ga", 0.5, 0.5, 0.3808], ["Ga", 0.6667, 0.8333, 0.3808], ["Ga", 0.5, 0.0, 0.3808], ["Ga", 0.6667, 0.3333, 0.3808], ["Ga", 0.8333, 0.6667, 0.3808], ["Ga", 0.8333, 0.1667, 0.3808], ["N", 0.1667, 0.6667, 0.367], ["N", 0.3333, 1.0, 0.367], ["N", 0.1667, 0.1667, 0.367], ["N", 0.3333, 0.5, 0.367], ["N", 0.5, 0.8333, 0.367], ["N", 0.5, 0.3333, 0.367], ["N", 0.6667, 0.6667, 0.367], ["N", 0.8333, 1.0, 0.367], ["N", 0.6667, 0.1667, 0.367], ["N", 0.8333, 0.5, 0.367], ["N", 0.0, 0.8333, 0.367], ["N", 1.0, 0.3333, 0.367], ["H", 0.3333, 1.0, 0.345], ["H", 0.1667, 0.1667, 0.345], ["H", 0.3333, 0.5, 0.345], ["H", 0.5, 0.8333, 0.345], ["H", 0.6667, 0.6667, 0.345], ["H", 0.6667, 0.1667, 0.345], ["H", 0.8333, 0.5, 0.345], ["H", 0.0, 0.8333, 0.345], ["H", 1.0, 0.3333, 0.345], ["Ga", 0.997, 0.4998, 0.9983], ["Ga", 0.166, 0.8316, 0.9984], ["Ga", 0.9961, 0.9914, 0.9996], ["Ga", 0.1602, 0.328, 0.0003], ["Ga", 0.3302, 0.6584, 0.0024], ["Ga", 0.3355, 0.1657, 0.9991], ["Ga", 0.501, 0.4958, 0.0019], ["Ga", 0.6637, 0.829, 0.0004], ["Ga", 0.4951, 0.9896, 0.9995], ["Ga", 0.6674, 0.3318, 0.0001], ["Ga", 0.8287, 0.661, 0.0033], ["Ga", 0.84, 0.1667, 0.9986], ["N", 0.1647, 0.6638, 0.0128], ["N", 0.3328, 0.9965, 0.0131], ["N", 0.1638, 0.1616, 0.0127], ["N", 0.3299, 0.4923, 0.0149], ["N", 0.4971, 0.827, 0.0145], ["N", 0.5017, 0.3292, 0.0144], ["N", 0.663, 0.6652, 0.0154], ["N", 0.8318, 0.997, 0.0132], ["N", 0.6658, 0.1605, 0.0116], ["N", 0.8327, 0.4948, 0.0147], ["N", 0.9995, 0.8278, 0.0143], ["N", 0.9983, 0.3354, 0.0137], ["Ga", 0.1656, 0.6664, 0.0555], ["Ga", 0.3332, 0.9995, 0.0553], ["Ga", 0.1664, 0.166, 0.0553], ["Ga", 0.3327, 0.4986, 0.0564], ["Ga", 0.5001, 0.8329, 0.0563], ["Ga", 0.5003, 0.3324, 0.0561], ["Ga", 0.6658, 0.6668, 0.0567], ["Ga", 0.8333, 0.9999, 0.0555], ["Ga", 0.6667, 0.1657, 0.0549], ["Ga", 0.8336, 0.4988, 0.0563], ["Ga", 0.0007, 0.8332, 0.056], ["Ga", 0.9998, 0.3342, 0.0557], ["N", 0.0, 0.5, 0.0698], ["N", 0.1667, 0.8333, 0.0698], ["N", 0.0, 0.0, 0.0698], ["N", 0.1667, 0.3333, 0.0698], ["N", 0.3333, 0.6667, 0.0698], ["N", 0.3333, 0.1667, 0.0698], ["N", 0.5, 0.5, 0.0698], ["N", 0.6667, 0.8333, 0.0698], ["N", 0.5, 0.0, 0.0698], ["N", 0.6667, 0.3333, 0.0698], ["N", 0.8333, 0.6667, 0.0698], ["N", 0.8333, 0.1667, 0.0698], ["Ga", 0.0, 0.5, 0.1119], ["Ga", 0.1667, 0.8333, 0.1119], ["Ga", 0.0, 0.0, 0.1119], ["Ga", 0.1667, 0.3333, 0.1119], ["Ga", 0.3333, 0.6667, 0.1119], ["Ga", 0.3333, 0.1667, 0.1119], ["Ga", 0.5, 0.5, 0.1119], ["Ga", 0.6667, 0.8333, 0.1119], ["Ga", 0.5, 0.0, 0.1119], ["Ga", 0.6667, 0.3333, 0.1119], ["Ga", 0.8333, 0.6667, 0.1119], ["Ga", 0.8333, 0.1667, 0.1119], ["N", 0.1667, 0.6667, 0.1257], ["N", 0.3333, 1.0, 0.1257], ["N", 0.1667, 0.1667, 0.1257], ["N", 0.3333, 0.5, 0.1257], ["N", 0.5, 0.8333, 0.1257], ["N", 0.5, 0.3333, 0.1257], ["N", 0.6667, 0.6667, 0.1257], ["N", 0.8333, 1.0, 0.1257], ["N", 0.6667, 0.1667, 0.1257], ["N", 0.8333, 0.5, 0.1257], ["N", 0.0, 0.8333, 0.1257], ["N", 1.0, 0.3333, 0.1257], ["Ga", 0.1667, 0.6667, 0.1679], ["Ga", 0.3333, 1.0, 0.1679], ["Ga", 0.1667, 0.1667, 0.1679], ["Ga", 0.3333, 0.5, 0.1679], ["Ga", 0.5, 0.8333, 0.1679], ["Ga", 0.5, 0.3333, 0.1679], ["Ga", 0.6667, 0.6667, 0.1679], ["Ga", 0.8333, 1.0, 0.1679], ["Ga", 0.6667, 0.1667, 0.1679], ["Ga", 0.8333, 0.5, 0.1679], ["Ga", 0.0, 0.8333, 0.1679], ["Ga", 1.0, 0.3333, 0.1679], ["N", 0.0, 0.5, 0.1817], ["N", 0.1667, 0.8333, 0.1817], ["N", 0.0, 0.0, 0.1817], ["N", 0.1667, 0.3333, 0.1817], ["N", 0.3333, 0.6667, 0.1817], ["N", 0.3333, 0.1667, 0.1817], ["N", 0.5, 0.5, 0.1817], ["N", 0.6667, 0.8333, 0.1817], ["N", 0.5, 0.0, 0.1817], ["N", 0.6667, 0.3333, 0.1817], ["N", 0.8333, 0.6667, 0.1817], ["N", 0.8333, 0.1667, 0.1817], ["Ga", 0.0, 0.5, 0.2239], ["Ga", 0.1667, 0.8333, 0.2239], ["Ga", 0.0, 0.0, 0.2239], ["Ga", 0.1667, 0.3333, 0.2239], ["Ga", 0.3333, 0.6667, 0.2239], ["Ga", 0.3333, 0.1667, 0.2239], ["Ga", 0.5, 0.5, 0.2239], ["Ga", 0.6667, 0.8333, 0.2239], ["Ga", 0.5, 0.0, 0.2239], ["Ga", 0.6667, 0.3333, 0.2239], ["Ga", 0.8333, 0.6667, 0.2239], ["Ga", 0.8333, 0.1667, 0.2239], ["N", 0.1667, 0.6667, 0.2377], ["N", 0.3333, 1.0, 0.2377], ["N", 0.1667, 0.1667, 0.2377], ["N", 0.3333, 0.5, 0.2377], ["N", 0.5, 0.8333, 0.2377], ["N", 0.5, 0.3333, 0.2377], ["N", 0.6667, 0.6667, 0.2377], ["N", 0.8333, 1.0, 0.2377], ["N", 0.6667, 0.1667, 0.2377], ["N", 0.8333, 0.5, 0.2377], ["N", 0.0, 0.8333, 0.2377], ["N", 1.0, 0.3333, 0.2377], ["H", 0.3333, 1.0, 0.2597], ["H", 0.1667, 0.1667, 0.2597], ["H", 0.3333, 0.5, 0.2597], ["H", 0.5, 0.8333, 0.2597], ["H", 0.6667, 0.6667, 0.2597], ["H", 0.6667, 0.1667, 0.2597], ["H", 0.8333, 0.5, 0.2597], ["H", 0.0, 0.8333, 0.2597], ["H", 1.0, 0.3333, 0.2597], ["O", 0.6612, 0.5972, 0.6902], ["Al", 0.754, 0.153, 0.877], ["Al", 0.0749, 0.9384, 0.8053], ["O", 0.8225, 0.7323, 0.7401], ["O", 0.7823, 0.6269, 0.9654], ["O", 0.4691, 0.0484, 0.7725], ["O", 0.864, 0.5285, 0.706], ["O", 0.9426, 0.6831, 0.9203], ["O", 0.0267, 0.4764, 0.645], ["O", 0.9789, 0.9542, 0.9608], ["O", 0.6404, 0.2846, 0.7405], ["O", 0.3125, 0.2058, 0.9019], ["O", 0.4503, 0.7408, 0.9106], ["O", 0.8012, 0.8063, 0.8894], ["O", 0.9784, 0.2691, 0.8192], ["O", 0.805, 0.4809, 0.8381], ["Al", 0.4732, 0.2848, 0.7268], ["O", 0.378, 0.8982, 0.8683], ["O", 0.7035, 0.4784, 0.9125], ["Al", 0.048, 0.6667, 0.7074], ["Y", 0.6652, 0.1511, 0.9381], ["O", 0.2582, 0.037, 0.8063], ["O", 0.5052, 0.7961, 0.7864], ["Al", 0.0134, 0.5981, 0.7657], ["O", 0.3463, 0.6452, 0.9619], ["Al", 0.1966, 0.7916, 0.8791], ["Al", 0.6423, 0.0219, 0.6632], ["O", 0.3936, 0.5605, 0.6815], ["O", 0.1697, 0.8347, 0.9587], ["O", 0.0333, 0.4656, 0.7498], ["O", 0.9803, 0.9735, 0.6436], ["Al", 0.5928, 0.121, 0.7235], ["O", 0.5621, 0.7098, 0.7324], ["Al", 0.7914, 0.1949, 0.8166], ["O", 0.2093, 0.9446, 0.8936], ["O", 0.9702, 0.751, 0.8084], ["Al", 0.2093, 0.2923, 0.8981], ["Al", 0.8507, 0.7359, 0.7777], ["O", 0.4217, 0.5241, 0.7888], ["O", 0.8429, 0.6793, 0.642], ["Al", 0.4809, 0.7287, 0.6641], ["O", 0.341, 0.2169, 0.6434], ["O", 0.5051, 0.9563, 0.9597], ["O", 0.0303, 0.8016, 0.6908], ["Al", 0.647, 0.8458, 0.8109], ["O", 0.866, 0.1879, 0.9593], ["Al", 0.4762, 0.8131, 0.8745], ["O", 0.4997, 0.0228, 0.6454], ["Al", 0.7548, 0.9155, 0.8729], ["O", 0.524, 0.5024, 0.6409], ["Y", 0.9918, 0.1268, 0.6772], ["O", 0.0461, 0.6902, 0.8588], ["Al", 0.0328, 0.1805, 0.8426], ["O", 0.3459, 0.1667, 0.96], ["O", 0.6281, 0.8428, 0.6423], ["O", 0.5777, 0.4683, 0.8535], ["O", 0.3251, 0.6704, 0.6433], ["Al", 0.6861, 0.5387, 0.6573], ["O", 0.3574, 0.4608, 0.9132], ["Al", 0.3861, 0.0756, 0.8823], ["O", 0.8441, 0.9664, 0.708], ["O", 0.1527, 0.6042, 0.6943], ["Al", 0.8151, 0.5167, 0.9431], ["O", 0.0826, 0.74, 0.7428], ["Al", 0.2749, 0.575, 0.8989], ["Al", 0.4883, 0.7985, 0.9461], ["O", 0.3474, 0.6269, 0.8636], ["O", 0.9799, 0.5301, 0.9579], ["O", 0.0696, 0.0458, 0.8338], ["Al", 0.1362, 0.4053, 0.7318], ["Y", 0.8077, 0.6092, 0.8763], ["O", 0.6838, 0.3418, 0.9595], ["Al", 0.6146, 0.3369, 0.8387], ["O", 0.2008, 0.284, 0.8592], ["O", 0.7006, 0.2124, 0.8467], ["O", 0.575, 0.4737, 0.7378], ["O", 0.8192, 0.2967, 0.7857], ["Al", 0.19, 0.5232, 0.6652], ["O", 0.8174, 0.1445, 0.6467], ["Al", 0.9971, 0.2673, 0.9299], ["Y", 0.8602, 0.3608, 0.678], ["Al", 0.7434, 0.577, 0.7211], ["O", 0.5311, 0.1597, 0.9056], ["O", 0.1189, 0.3141, 0.7678], ["O", 0.4207, 0.1818, 0.8507], ["Y", 0.0125, 0.9258, 0.7278], ["O", 0.6463, 0.9746, 0.8895], ["Y", 0.8116, 0.7938, 0.9371], ["Al", 0.3277, 0.4807, 0.9503], ["O", 0.1624, 0.8717, 0.6421], ["Al", 0.2639, 0.1615, 0.8342], ["O", 0.1888, 0.6782, 0.9079], ["O", 0.2996, 0.2934, 0.8095], ["Al", 0.0892, 0.6866, 0.9367], ["O", 0.0605, 0.1552, 0.9166], ["O", 0.8306, 0.5482, 0.7721], ["O", 0.0474, 0.329, 0.6987], ["Al", 0.7115, 0.3645, 0.7739], ["O", 0.8662, 0.0887, 0.86], ["O", 0.437, 0.1137, 0.7114], ["Al", 0.4752, 0.528, 0.7127], ["O", 0.144, 0.0829, 0.6953], ["O", 0.701, 0.0226, 0.8033], ["O", 0.2049, 0.3676, 0.6475], ["Al", 0.4074, 0.1531, 0.7853], ["Al", 0.5363, 0.6673, 0.769], ["O", 0.6339, 0.9976, 0.7406], ["O", 0.7052, 0.3914, 0.6474], ["Al", 0.9957, 0.8288, 0.6555], ["Al", 0.0134, 0.3744, 0.7854], ["O", 0.3164, 0.4545, 0.7356], ["Y", 0.3069, 0.0524, 0.6731], ["O", 0.0535, 0.5505, 0.8005], ["O", 0.6457, 0.8129, 0.9598], ["O", 0.6952, 0.152, 0.6922], ["Al", 0.5636, 0.9691, 0.7753], ["O", 0.6991, 0.739, 0.7921], ["O", 0.5738, 0.2987, 0.8005], ["O", 0.4195, 0.3465, 0.6954], ["O", 0.4695, 0.4703, 0.9632], ["O", 0.8419, 0.2431, 0.9074], ["Al", 0.6648, 0.8832, 0.7177], ["Al", 0.9728, 0.6063, 0.8261], ["Y", 0.406, 0.4881, 0.8366], ["Y", 0.1691, 0.0334, 0.9327], ["O", 0.5545, 0.8722, 0.6888], ["O", 0.6156, 0.8134, 0.8478], ["O", 0.1221, 0.405, 0.905], ["O", 0.1582, 0.3534, 0.9607], ["Al", 0.3018, 0.3575, 0.7719], ["Al", 0.3687, 0.3796, 0.6612], ["O", 0.9819, 0.9287, 0.7748], ["Y", 0.4923, 0.3363, 0.9281], ["O", 0.3583, 0.2351, 0.7579]]}, "definitions": "The barrier for holes is the channel's valence edge less the insulator's, and that for electrons is the insulator's conduction edge less the channel's. By our own rule, the glass's valence edge passes over one filled level for every 20 anions, which in oxides usually puts it 0.2 to 0.7 eV under the highest, and with nitrogen can put it further. Its conduction edge passes over up to as many empty levels that are spread over fewer than ten atoms.", "run_times": ["r²SCAN and HSE06 on the channel's crystal (4 atoms): 11 s on 16 vCPUs (Intel Xeon).", "melt, quench and vibrations of the glass with PET-MAD, 6 runs (115 atoms): 1,023 to 2,769 s each on 4 vCPUs (AMD EPYC, Intel Xeon).", "r²SCAN relaxation of the glass in the DFT code, 6 runs (115 atoms): 111 to 410 s each on 16 vCPUs (AMD EPYC, Intel Xeon).", "levels of the glass in the DFT code, once with HSE06 and twice with dielectric-dependent PBE0, 6 runs (115 atoms): 162 to 197 s each on 16 vCPUs (AMD EPYC).", "melt and quench of the insulator on the channel with PET-MAD, 10 runs (302 atoms): 783 to 1,766 s each on 16 vCPUs (AMD EPYC, Intel Xeon).", "r²SCAN relaxation of the stack in the DFT code, 10 runs (392 atoms): 323 to 1,390 s each on 16 vCPUs (AMD EPYC, Intel Xeon)."]}